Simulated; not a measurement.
{"material": "amorphous Si₈₇K₁₃ oxide", "nominal_atomic_percent": {"K": 4.63, "O": 64.35, "Si": 31.02}, "how_its_cells_were_made": "The learned potential PET-MAD-S 1.6 cooled 6 melts of about 100 atoms (starting temperature 4000 to 4500 K) at 89 to 99 K/ps, with its pressure corrected to DFT's, to 45% of their starting temperature, and then to 300 K in a few ps. VASP, in r²SCAN+rVV10 without spin, then relaxed each glass's atoms and volume at 0 K. Springs kept the hot anions from pairing. So fast a quench leaves more disorder than a real glass has, and the composition may really crystallise or unmix.", "cell": "Number 2 of 6. One cell's values scatter about the glass's.", "atoms_in_the_cell": {"K": 6, "O": 65, "Si": 31}, "structure": {"method": "A learned potential's quench, last relaxed in r²SCAN+rVV10 by our DFT code.", "cubic_cell_side_angstrom": 11.665, "positions_angstrom": {"K": [[10.0, 9.5, 8.2], [10.95, 3.88, 1.81], [2.63, 2.13, 3.9], [2.18, 5.47, 4.28], [8.02, 5.78, 10.89], [5.41, 10.69, 1.71]], "O": [[3.13, 3.08, 11.36], [8.46, 4.41, 7.62], [9.75, 0.56, 3.85], [3.19, 5.68, 0.05], [0.1, 5.04, 6.24], [10.09, 6.55, 7.57], [0.85, 8.35, 10.14], [7.79, 11.17, 3.06], [5.18, 6.38, 1.76], [1.87, 9.47, 3.47], [6.26, 9.13, 5.01], [9.07, 0.99, 1.26], [6.52, 0.96, 8.73], [7.0, 0.61, 11.3], [0.7, 0.11, 7.73], [5.78, 8.18, 9.4], [7.68, 2.28, 3.14], [1.73, 9.4, 0.8], [9.46, 0.55, 10.34], [3.19, 8.0, 9.1], [7.71, 2.02, 6.6], [3.8, 3.38, 8.72], [3.31, 3.95, 6.04], [6.19, 4.49, 3.26], [7.27, 9.25, 7.45], [3.13, 10.79, 8.15], [11.31, 4.65, 8.83], [9.56, 8.11, 1.27], [8.6, 10.28, 5.47], [0.33, 2.43, 6.54], [1.66, 10.86, 10.37], [9.92, 7.0, 3.7], [8.76, 4.63, 3.62], [4.23, 10.14, 10.37], [10.09, 9.6, 3.39], [8.49, 10.24, 0.23], [5.13, 2.13, 6.79], [0.99, 4.39, 11.07], [8.02, 2.71, 10.05], [8.29, 6.28, 5.66], [0.31, 3.51, 4.09], [1.01, 2.41, 9.13], [3.66, 8.81, 5.21], [1.08, 6.68, 8.07], [1.18, 9.19, 7.66], [9.76, 2.15, 8.2], [9.82, 3.3, 5.74], [0.24, 7.85, 2.36], [6.36, 11.47, 6.36], [5.03, 6.75, 4.36], [5.5, 2.66, 10.55], [5.32, 7.56, 6.87], [7.51, 6.72, 8.14], [3.6, 0.98, 9.98], [9.23, 8.2, 10.29], [10.99, 9.9, 11.52], [7.36, 6.83, 3.25], [7.96, 4.11, 1.16], [3.91, 11.15, 3.74], [4.36, 7.95, 11.58], [2.02, 4.14, 1.9], [2.84, 7.43, 2.07], [2.68, 1.64, 7.22], [2.05, 10.77, 5.68], [10.58, 2.93, 10.61]], "Si": [[9.1, 10.71, 3.99], [2.33, 4.31, 0.39], [7.08, 10.07, 6.05], [0.23, 3.61, 9.9], [11.51, 5.73, 7.66], [0.87, 9.65, 11.13], [5.06, 8.05, 5.34], [9.49, 2.09, 9.79], [8.94, 2.96, 7.02], [3.94, 2.57, 10.1], [3.14, 11.16, 9.73], [5.91, 6.08, 3.16], [11.43, 3.55, 5.53], [4.36, 8.54, 10.09], [6.45, 7.93, 7.97], [1.68, 8.56, 2.19], [10.35, 8.16, 2.67], [8.54, 0.14, 11.63], [6.72, 1.73, 10.15], [1.14, 1.69, 7.67], [1.61, 8.04, 8.74], [6.4, 1.24, 7.12], [1.79, 10.65, 7.25], [8.61, 5.96, 7.21], [8.54, 0.99, 2.79], [9.57, 9.02, 11.56], [3.73, 2.92, 7.11], [7.63, 3.87, 2.66], [8.6, 6.16, 4.07], [3.85, 6.81, 0.95], [2.98, 10.14, 4.48]]}}, "density": {"method": "The volume that VASP's r²SCAN+rVV10 gave after the learned potential's quench.", "known_error": "It was 4% from the measured density (root mean square) in 45 oxide glasses and dense films.", "g_per_cm3": 2.24}, "thermal_conductivity": {"method": "Calculated by the harmonic theory of Allen and Feldman, in r²SCAN+rVV10 without spin, by our plane-wave PAW DFT code. That relaxed the cell's atoms again at its volume, to 0.003 eV/Å, and found its force constants by perturbation theory, at 500 eV and Γ. They were interpolated to 4×4×4 wavevectors, with the long-ranged forces of the Born charges. A mode's diffusivity sums its couplings to the others by the heat flux, and we gave that sum's delta function a Gaussian's standard deviation of 1.4 meV, which is four spacings of the lower half of the modes. The modes have Bose–Einstein statistics, and the structure is frozen at every temperature. Anharmonicity, the long free paths of sound waves, any electrons' heat and a film's interfaces are left out.", "known_error": "It usually reads low, and it failed its check on films. For about 55 bulk oxide glasses at room temperature, it gave a median 0.8 of the measured value, and 0.65 to 1.1 for eight in ten. About a quarter of those were measured as diffusivities, which we multiplied by our own heat capacities. For 19 oxide and nitride films the median was 0.8 too, but that range was 0.5 to 1.6, and it predicted the changes between one laboratory's films no better than assuming none. In–Zn and In–Ga–Zn oxides read 0.45 to 0.75, and no oxide of Hf or Zr could be checked. Other temperatures are nearly unchecked, and the cold values can be much lower still, as Si₃N₄'s was at 100 K.", "at_300_k_w_per_m_k": 0.799, "along_x_y_and_z_at_300_k_w_per_m_k": [0.827, 0.833, 0.738], "by_temperature_w_per_m_k": {"100 K": 0.42, "150 K": 0.568, "200 K": 0.67, "250 K": 0.744, "300 K": 0.799, "400 K": 0.876, "500 K": 0.925, "600 K": 0.958}}, "dielectric_response": {"method": "Perturbation theory in r²SCAN+rVV10 by our DFT code, on a shifted 2×2×2 mesh, with the ions' part from the harmonic modes at Γ. One soft mode can dominate that part in a cell.", "known_error": "These weren't themselves checked against measurements. In 356 oxide cells both constants were a median 2% above those of a method in VASP, whose static constant erred by about 25% against measured oxides. That one was 1.6 to 1.8 times too high for five of nine films with much La or Zr, and only 0.4 to 0.6 of the four highest measured constants, those of Nb₂O₅, SrTa₂O₆, LaLuO₃ and a bismuth borate.", "electronic_dielectric_constant": 2.16, "static_dielectric_constant": 5.04, "mean_born_charges_e": {"K": 1.19, "O": -1.59, "Si": 3.11}}, "run_times": ["r²SCAN+rVV10 relaxation, perturbation theory with a field and Allen–Feldman sums in our DFT code (102 atoms): 540 s on 16 vCPUs (AMD EPYC)."]}